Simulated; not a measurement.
{"series": "The intrinsic stacking fault on (1 1 1) in fcc Cu(1−x)Si(x)", "what_changes": "the composition", "about": "These values are gathered from the members' own records, and the series may have further members that aren't given here. A pair of members is compared in the methods that have both. The methods disagree on it if two put it in opposite orders, each by more than any stated margin, and it's otherwise too close to tell if one is within that margin. Signs are counted likewise. A percentage is null where the mean size is within the margin. Agreement between methods doesn't show that they're right.", "quantities": [{"quantity": "the fault's energy, in mJ/m²", "methods_and_checks": ["r²SCAN relaxed a member in the DFT code, with plane waves and PAW, and any other functional is a single point on that structure, scaled to its own volume but for HSE06 and TASK. The changes from the pure host missed their check against six measured alloys, of Cu, Ag, Ni and Ge. All fell, as measured, but five fell too far, and the median error was 91% (19 mJ/m²). In Cu that can take the energy below zero, where the measured ones stay positive. The one semiconductor was GeSi, whose measured change is within its own error. Real alloys needn't be random."], "members": [{"member": "x = 0", "r2SCAN": 48.1, "PBEsol": 46.1, "RPBE": 36.2}, {"member": "x = 0.083", "note": "Its 3 quasirandom cells span 2.5 mJ/m².", "r2SCAN": -10.8, "PBEsol": -14.4, "RPBE": -5.5}], "agreement": {"margin": 3.0, "all methods": {"on_each_member's_sign": {"agree": 2, "disagree": 0}, "on_each_pair's_order": {"agree": 1, "disagree": 0}}, "PBEsol against r2SCAN": {"on_each_member's_sign": {"agree": 2, "disagree": 0}, "on_each_pair's_order": {"agree": 1, "disagree": 0}, "mean_difference": -2.8, "mean_absolute_difference_as_percent_of_the_mean_size": 9.5, "mean_absolute_difference_in_changes_between_members_as_percent_of_their_mean_size": 2.7}, "RPBE against r2SCAN": {"on_each_member's_sign": {"agree": 2, "disagree": 0}, "on_each_pair's_order": {"agree": 1, "disagree": 0}, "mean_difference": -3.3, "mean_absolute_difference_as_percent_of_the_mean_size": 29.2, "mean_absolute_difference_in_changes_between_members_as_percent_of_their_mean_size": 29.2}}}]}